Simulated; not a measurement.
{"formula": "CaZn2GaAl", "space_group": "I-4m2", "property": "plasma frequency and Fermi velocity", "method": {"name": "r²SCAN", "program": "The DFT code and BoltzTraP2 26.3.1", "known_error": "In our tests on 28 metals, its plasma frequencies missed the measured ones by 13% in the median and were mostly too high, most of all in the magnets Fe and FeSn, at 1.7 and 2.6 times the measured."}, "notes": ["BoltzTraP2 interpolated the bands from 187 irreducible k-points. The sums over the Fermi surface are at 300 K, without spin–orbit coupling. The plasma frequency is Drude's, unscreened. All electrons are taken to have one mean free path λ, which isn't calculated. Correlations that make electrons heavier are left out."], "caution": "The crystal's structure or ground state is in some doubt; see the notes after the results.", "structure": {"cell": {"a": 4.082, "c": 11.265}, "sites": [["Ca", "2a", 0, 0, 0], ["Zn", "4e", 0, 0, 0.3911], ["Ga", "2c", 0, 0.5, 0.25], ["Al", "2d", 0, 0.5, 0.75]], "relaxed_in": "r²SCAN", "starting_structure": "a calculated one from the Open Quantum Materials Database"}, "values": {"plasma_frequency_eV": 6.31, "rms_fermi_velocity_1e5_m_per_s": 9.29, "resistivity_times_mean_free_path_1e-16_ohm_m2": 11.8, "lowest_plasma_frequency_eV": 5.72, "highest_plasma_frequency_eV": 6.59, "resistivity_times_mean_free_path_along_best_axis_1e-16_ohm_m2": 11.2, "resistivity_times_mean_free_path_along_worst_axis_1e-16_ohm_m2": 13.2}, "ground_state": {"method": "r²SCAN", "program": "dft", "energy_above_hull_meV_per_atom": 25, "magnetic_order": "none"}, "notes_on_the_results": {"notes": ["The plasma frequency is 6.59 eV in the ab plane and 5.72 along c, with a root mean square of 6.31. On their own k-mesh, these sums have 0.33 states per eV and atom at the Fermi level.", "The resistivity times λ is 11.2 × 10⁻¹⁶ Ω m² in the ab plane and 13.2 along c, with a harmonic mean of 11.8.", "The remaining notes are on the crystal's structure and ground state.", "Another structure of this formula, one from Alexandria in space group Imm2, lies 18 meV per atom below the crystal."]}, "run_times": {"this_property": ["r²SCAN single point with band energies, 3 runs (5 atoms, 512 k-points): from 15 s (bands at 87 k-points) to 23 s (bands at 320 k-points) on 4 vCPUs, summing to 54 s.", "BoltzTraP2, band interpolation and Boltzmann transport, 2 runs (5 atoms, 3 bands): 7 s (187 irreducible k-points) and 8 s (87 irreducible k-points) on 4 vCPUs (AMD EPYC).", "Together these used 4.6 vCPU-minutes."]}}